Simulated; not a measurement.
{"formula": "BiGaGeO5", "space_group": "C2/c", "property": "lattice thermal conductivity", "of": {"temperature_K": 300}, "method": {"name": "harmonic phonons by finite displacements in r²SCAN", "program": "Our DFT code for the forces and phonopy 4.13 for the interpolation, with our own scripts for the force constants and sums", "known_error": "In our tests of r²SCAN, 11 of 136 crystals with a measured structure had an imaginary mode, and in 7 crystals whose lowest mode was at 20i to 73i cm⁻¹, VASP's lay within 9 cm⁻¹ of it."}, "notes": ["Wavevectors q are in the reciprocal axes of the conventional cell.", "The vibrations are calculated without spin–orbit coupling, which can shift them with such heavy atoms.", "The remaining notes are on the crystal's structure and ground state.", "With spin–orbit coupling a gap in r²SCAN is usually too narrow, so it needn't be nearer the real one than the gap without."], "caution": "Some of these results are doubtful; see the notes after them.", "structure": {"cell": {"a": 6.681, "b": 9.073, "c": 6.985, "beta": 112.54}, "sites": [["Bi", "4e", 0, 0.3136, 0.25], ["Ga", "4a", 0, 0, 0], ["Ge", "4e", 0, 0.6758, 0.25], ["O", "4e", 0, 0.076, 0.25], ["O", "8f", 0.1097, 0.2107, 0.6069], ["O", "8f", 0.192, 0.4332, 0.9364]], "relaxed_in": "r²SCAN", "starting_structure": "a calculated one from the Alexandria database"}, "values": {"conductivity_W_per_m_K": null}, "ground_state": {"method": "r²SCAN", "program": "our DFT code", "energy_above_hull_meV_per_atom": 39, "magnetic_order": "none"}, "notes_on_the_results": {"notes": ["No conductivity was calculated, since the Boltzmann equation needs every phonon to be real.", "There are imaginary modes at 1 of the 7 wavevectors that were calculated. The lowest calculated mode is 45i cm⁻¹ at q = (0, 1/2, 0). It has 42% of its kinetic energy on O, 34% on Bi and 16% on Ga. O moves furthest. So the crystal would distort at 0 K, unless zero-point motion prevents it. Heat can make such a structure stable, which harmonic phonons can't show.", "The remaining notes are on the crystal's structure and ground state.", "Without spin–orbit coupling, a wide gap in r²SCAN of an oxide of Bi is typically within about 10% of the measured edge of absorption."]}, "run_times": {"this_property": ["Our DFT code, r²SCAN single point, 2 runs (16 atoms): 19 s (128 k-points) and 25 s (80 k-points) on 4 vCPUs (AMD EPYC).", "Our DFT code, r²SCAN single point, 136 runs: from 9 s (16 atoms, 128 k-points) to 2.0 min (64 atoms, 20 k-points) on 16 vCPUs, summing to 53 min.", "Our DFT code, r²SCAN DFPT permittivity and Born charges with their ground state (16 atoms, 48 k-points, further k-points of its own for the field's response): 17 s on 16 vCPUs (AMD EPYC).", "phonopy, phonon spectrum and thermal properties from given force constants (16 atoms): 4 s on 4 vCPUs (AMD EPYC).", "phonopy, phonon density of states from given force constants (16 atoms): 3 s on 4 vCPUs (AMD EPYC).", "Together these used 14 vCPU-hours."]}}